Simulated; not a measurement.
{"formula": "K4SrPu3O12", "space_group": "Im-3m", "property": "band gap", "method": {"name": "HSE06, without phonons or spin–orbit coupling", "program": "dft", "known_error": "We have no test on such magnets, and in our tests on four magnetic dioxides of actinides HSE06 missed the measured gap by 0.3 eV on average."}, "notes": ["Whether the gap is direct is left open, since the calculated cell is nearly 4 copies of a smaller one, whose bands it folds together.", "HSE06 with spin–orbit coupling isn't set up here for magnets.", "Spin–orbit coupling, which is left out, splits a partly filled f shell, and may change this gap markedly.", "The remaining notes are on the crystal's structure and ground state.", "A partly filled 5f shell has several states in r²SCAN, and a calculation can end in one that is up to 0.1 eV per atom above the lowest, with another gap and another ranking of the magnetic orders.", "r²SCAN puts the filled 5f levels of plutonium too high and the empty ones too low, so the real gap may be much wider than r²SCAN's, as it was by 1.5 to 2 eV in our tests of three dioxides.", "The ground state's two gaps alone don't show whether spin–orbit coupling has inverted the bands.", "r²SCAN can choose the wrong magnetic order, or give one to a crystal that really has none."], "caution": "The crystal's structure or ground state is in some doubt; see the notes after the results.", "structure": {"cell": {"a": 8.609}, "sites": [["K", "8c", 0.25, 0.25, 0.25], ["Sr", "2a", 0, 0, 0], ["Pu", "6b", 0, 0.5, 0.5], ["O", "12d", 0.25, 0, 0.5], ["O", "12e", 0.2802, 0, 0]], "relaxed_in": "r²SCAN", "starting_structure": "a calculated one from the Alexandria database"}, "values": {"band_gap_eV": 2.06, "gap_type": null, "least_direct_gap_eV": null, "band_gap_with_spin_orbit_eV": null}, "ground_state": {"method": "r²SCAN", "program": "dft", "energy_above_hull_meV_per_atom": 0, "band_gap_eV": 0.42, "band_gap_with_spin_orbit_eV": 0.16, "magnetic_order": "ferromagnetic"}, "notes_on_the_results": {"notes": ["The remaining notes are on the crystal's structure and ground state.", "The ground state's moments on plutonium are the spins alone, without the orbital moments that spin–orbit coupling brings. The real moments on plutonium, and their order, may be quite different, or they may vanish."]}, "run_times": {"this_property": ["HSE06 single point with band energies, 2 runs (20 atoms, 3×3×3 k-mesh, bands at 5 k-points, spin-polarised): 2.8 to 2.9 min each on 16 vCPUs (Intel Xeon).", "PBEsol+U single point, 2 runs (20 atoms, 2×2×2 k-mesh, spin-polarised): 13 to 20 s each on 4 vCPUs (Intel Xeon).", "PBEsol+U search for the lowest filling of the orbitals (20 atoms, 2×2×2 k-mesh, spin-polarised, light settings): 5.3 min on 4 vCPUs (Intel Xeon).", "Together these used 1.9 vCPU-hours."]}}